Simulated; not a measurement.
{"formula": "Sr5As3H", "space_group": "P6_3/mcm", "property": "large polarons", "method": {"name": "r²SCAN+rVV10, by Fröhlich's model and Feynman's solution of it, from the band masses, the Born charges and the vibrations at Γ, with the response to a field in r²SCAN", "program": "dft", "known_error": "In our tests on six simple semiconductors and halides, the electrons' coupling lay within 20% of the value that follows from measurements in five (listed by Devreese, arXiv:cond-mat/0004497) and was half of it in CuCl (whose measured phonon we took from memory), and holes, edges of d or f bands and compounds of Pb, Bi or Po weren't tested."}, "notes": ["Spin–orbit coupling is left out. Where an edge is made of the levels of As, other than s levels, it can change that carrier's mass severalfold, and the other values change with the mass.", "Masses are in electron masses, at the polar phonons' energy from each band edge, and α is the Fröhlich coupling. The model leaves out short-range forces, which can trap a carrier whatever its α.", "Here k is in the reciprocal vectors of the cell that is given."], "caution": "Some of these results are doubtful; see the notes after them.", "structure": {"cell": {"a": 8.932, "c": 7.053}, "sites": [["Sr", "4d", "1/3", "2/3", 0], ["Sr", "6g", 0.249, 0, 0.25], ["As", "6g", 0.6083, 0, 0.25], ["H", "2b", 0, 0, 0]], "relaxed_in": "r²SCAN+rVV10", "starting_structure": "a measured one from the Crystallography Open Database"}, "values": {"electron_frohlich_coupling": 2.14, "electron_polaron_binding_meV": 51, "electron_polaron_mass_m_e": 1.3, "hole_frohlich_coupling": 1.16, "hole_polaron_binding_meV": 27, "hole_polaron_mass_m_e": 0.33, "mean_longitudinal_polar_phonon_meV": 22}, "ground_state": {"method": "r²SCAN+rVV10", "program": "dft", "energy_above_hull_meV_per_atom": 0, "magnetic_order": "none"}, "notes_on_the_results": {"notes": ["ε∞ is 7.79 and ε₀ is 26.5, and 1/ε∞ − 1/ε₀, as a mean over directions, is 0.0859. The longitudinal polar modes that screen most lie between 7 and 80 meV. One mean stands for them only roughly.", "Electrons, at a point near k = (0.33, 0.27, 0): the conductivity mass is 0.72, and α uses ⟨√m⟩² = 0.97. Summed over the polar modes, α is 2.14, and with a mean phonon of 23 meV the length √(ħ/2mω) is 13.1 Å. The polaron is bound by 51.0 meV, and its mass is 1.3. With the band's anisotropy, the coupling adds to the polaron's mass, to first order, as α = 2.87 would in a round band. By direction and band, the masses run from about 0.42 to 2.4 or more, so one mass stands for them only roughly. Another valley at Γ, 0.06 eV further from the gap, is left out.", "Holes, at Γ: the conductivity mass is 0.26, and α uses ⟨√m⟩² = 0.27. Summed over the polar modes, α is 1.16, and with a mean phonon of 23 meV the length √(ħ/2mω) is 25.0 Å. The polaron is bound by 26.7 meV, and its mass is 0.33. With the band's anisotropy, the coupling adds to the polaron's mass, to first order, as α = 1.31 would in a round band.", "Each band within 0.12 eV of an edge is calculated out to 0.4 Å⁻¹ from it, and interpolated smoothly between the calculated directions. The conductivity mass is from the carriers' mean squared speed in those bands, by Boltzmann's weights. Their kT is set to two fifths of the phonons' energy, so that a parabolic band's current would be carried at that energy.", "For the coupling and the range of masses, a band is taken as a parabola in each direction, which understates α and the polaron's mass where it flattens further out. Where it doesn't reach the phonons' energy, the parabola is fitted where it comes nearest to that, and is rough. In the coupling, a split-off band counts by its Boltzmann factor at 300 K, or is left out if it's over 0.04 eV away and flat in some direction. A polaron's mass is the conductivity mass times the factor that Feynman's whole solution gives for the ellipsoid that best fits its band.", "The lowest vibration at Γ, at 12 cm⁻¹, is too near zero to tell whether the crystal would distort.", "With so narrow a calculated gap, ε∞ and a light band's mass can be far off, and the polarons' values with them.", "The remaining notes are on the crystal's structure and ground state.", "At its size, the gap in r²SCAN+rVV10 is typically 20 to 40% too narrow, by our tests, and can be under half the real one."]}, "run_times": {"this_property": ["r²SCAN+rVV10 finite-difference Γ-point phonons with their ground state, 2 runs (18 atoms): 99 s (80 k-points) and 6.6 min (252 k-points) on 16 vCPUs (AMD EPYC).", "r²SCAN DFPT permittivity and Born charges with their ground state (18 atoms, 80 k-points, further k-points of its own for the field's response): 72 s on 16 vCPUs (AMD EPYC).", "r²SCAN+rVV10 single point with band energies, 2 runs (18 atoms, 36 k-points): 15 s (bands at 42 k-points) and 25 s (bands at 197 k-points) on 16 vCPUs (AMD EPYC).", "r²SCAN+rVV10 single point with band energies, 3 runs (18 atoms, 36 k-points): from 12 s (bands at 1 k-point) to 16 s (bands at 3 k-points) on 4 vCPUs (AMD EPYC), summing to 42 s.", "Together these used 2.7 vCPU-hours."]}}